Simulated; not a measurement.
{"formula": "Ca2YPt4Ge3", "space_group": "P-4m2", "property": "relaxed structure and formation energy", "method": {"name": "r²SCAN", "program": "our DFT code", "known_error": "On alloys and other crystals with few anions or none in our tests, it missed measured formation enthalpies by 0.05 eV per atom and volumes by 1.5% on average. Its competing phases and elements may have used any of our builds. Put on one zero, their energies agreed within 0.13 meV per atom in nine of ten, but about one magnetic run in fifty ended in another state."}, "notes": ["A learned potential took the relaxation's first steps, and DFT finished it. No distortion of lower symmetry was looked for, except any that an order of spins or orbitals brings, so the crystal may be unstable against one.", "The values with spin–orbit coupling rest on a further run, with no atom moved. All the others leave it out. In our tests on six compounds, our DFT code and VASP differed by 0.01 eV per atom on average in the coupling's effect on the formation energy.", "The hull is built from a list of measured and predicted phases of these elements, in the same method. Most of those were relaxed by a learned potential and then loosely by DFT, which in a few left the potential's cell as it was.", "In our tests the cohesive energies of 22 transition metals missed by 0.4 eV per atom on average, and a compound carries its elements' errors in proportion.", "The states at the Fermi level are averaged over about 0.1 eV.", "A label such as Pt1 counts that element's sites, in the structure's order.", "The formation energy is relative to fcc Ca, hcp Y (ferromagnetic in r²SCAN, unlike the real metal; the moments lower that metal by about 40 meV per Y atom), fcc Pt and diamond Ge.", "Our list of phases has no other structure of this formula, so none was compared."], "structure": {"cell": {"a": 4.272, "c": 11.043}, "sites": [["Ca", "2g", 0, 0.5, 0.2729], ["Y", "1a", 0, 0, 0], ["Pt", "1c", 0.5, 0.5, 0.5], ["Pt", "1d", 0, 0, 0.5], ["Pt", "2g", 0, 0.5, 0.8405], ["Ge", "1b", 0.5, 0.5, 0], ["Ge", "2g", 0, 0.5, 0.622]], "relaxed_in": "r²SCAN", "before_relaxation": {"source": "a calculated one from the Alexandria database", "space_group": "P-4m2", "cell": {"a": 4.281, "c": 11.239}, "sites": [["Ca", "2g", 0, 0.5, 0.2721], ["Y", "1a", 0, 0, 0], ["Pt", "1c", 0.5, 0.5, 0.5], ["Pt", "1d", 0, 0, 0.5], ["Pt", "2g", 0, 0.5, 0.8397], ["Ge", "1b", 0.5, 0.5, 0], ["Ge", "2g", 0, 0.5, 0.6233]]}}, "values": {"formation_energy_eV_per_atom": -0.926, "energy_above_hull_meV_per_atom": 109, "cohesive_energy_eV_per_atom": 5.19, "band_gap_eV": 0.0, "states_at_fermi_level_per_eV_per_atom": 0.45, "unenhanced_sommerfeld_coefficient_mJ_per_K2_per_mol_of_atoms": 1.05, "density_g_per_cm3": 9.62, "volume_Å3_per_atom": 20.16, "magnetic_order": "none", "formation_energy_with_spin_orbit_eV_per_atom": -0.902, "band_gap_with_spin_orbit_eV": 0.0, "states_at_fermi_level_with_spin_orbit_per_eV_per_atom": 0.47, "dimensions_of_bonding": 3, "is_polar": false, "nearest_neighbours_Å": {"Pt–Ge": 2.41, "Y–Pt": 2.77, "Ca–Ge": 3.24}, "neighbours": {"Ca": "6 Ge (4 at 3.24 and 2 at 3.69 Å), 8 Pt (4 at 3.27 and 4 at 3.29 Å) and 2 Y at 3.69 Å [1 more Ge at 3.86 Å]", "Y": "4 Pt at 2.77 Å, 4 Ge at 3.02 Å and 4 Ca at 3.69 Å [distorted cuboctahedron]", "Pt1 and Pt2": "4 Ge at 2.53 Å, 4 Pt at 3.02 Å and 4 Ca at 3.29 Å", "Pt3": "3 Ge (1 at 2.41 and 2 at 2.77 Å), 2 Y at 2.77 Å and 4 Ca at 3.27 Å", "Ge1": "4 Pt at 2.77 Å, 4 Y at 3.02 Å and 4 Ca at 3.69 Å [distorted cuboctahedron]", "Ge2": "5 Pt (1 at 2.41 and 4 at 2.53 Å) and 4 Ca at 3.24 Å [1 more Ca at 3.86 Å]"}, "lowest_mixture_of_other_formulas": [{"formula": "Ca4Pt7Ge6", "space_group": "Im-3m", "share_of_atoms": 0.405, "formation_energy_eV_per_atom": -0.893, "structure_is_by_analogy": true}, {"formula": "YPtGe", "space_group": "Pmmn", "share_of_atoms": 0.3, "formation_energy_eV_per_atom": -1.237, "structure_is_by_analogy": true}, {"formula": "Ca4Pt4Ge3", "space_group": "C2/c", "share_of_atoms": 0.209, "formation_energy_eV_per_atom": -1.022, "structure_is_by_analogy": true}, {"formula": "CaPt2", "space_group": "Fd-3m", "share_of_atoms": 0.086, "formation_energy_eV_per_atom": -1.024, "structure_is_from": "the Materials Project"}], "energy_above_that_mixture_meV_per_atom": 109}, "notes_on_the_results": {"notes": ["No lower state came from starting with parallel or opposed spins."]}, "run_times": {"relaxation_and_ground_state": ["The learned potential PET-MAD, first guess at the structure, which DFT may not use (10 atoms): 10 s on 4 vCPUs (AMD EPYC).", "Our DFT code, r²SCAN single point, 9 runs (10 atoms): from 21 s (50 k-points, spin-polarised) to 56 s (432 k-points) on 4 vCPUs (Intel Xeon), summing to 4.8 min.", "Our DFT code, r²SCAN single point, 3 runs (20 atoms, spin-polarised, light settings): from 23 s (98 k-points) to 59 s (128 k-points) on 16 vCPUs (Intel Xeon), summing to 1.9 min.", "Our DFT code, r²SCAN relaxation (10 atoms, 196 k-points, 4 steps): 16 s on 16 vCPUs (Intel Xeon).", "Our DFT code, r²SCAN single point with band energies (10 atoms, 256 k-points, bands at 121 k-points): 48 s on 16 vCPUs (Intel Xeon).", "Our DFT code, r²SCAN single point with density of states (10 atoms, 147 k-points, 1,176-point k-mesh for the density of states): 26 s on 16 vCPUs (Intel Xeon).", "Our DFT code, r²SCAN+SOC single point with density of states (10 atoms, 147 k-points, 1,176-point k-mesh for the density of states): 46 s on 16 vCPUs (Intel Xeon).", "Together these used 86 vCPU-minutes."]}}